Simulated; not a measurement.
{"formula": "Ba2CuPO", "space_group": "P2_1/m", "property": "orbital make-up of the electronic states", "method": {"name": "r²SCAN, with Löwdin's projections of the states", "program": "our DFT code", "known_error": "In our tests on 61 crystals, our DFT code and VASP agreed within 0.05 eV on a centre and 1 point on a share nine times in ten, but another choice of orbitals often changes a share by 10 to 60% of itself, and typically moves a centre by 0.1 eV, or by 0.3 for an early metal's d and 0.7 for a metal's p."}, "notes": ["Our DFT code projects the states on free atoms' orbitals, made orthogonal by Löwdin's method, and our own script averages over energy, so counts and shares are approximate.", "A shell's centre is the mean energy of the middle 80% of its filled states, over all its element's atoms, and its marks are the means around their 10% and 90% points. Its count includes its share of the bonds, so a formally empty shell has one too.", "What a shell has below the lowest energy that is counted, as in the 2s bands of N, O and F, is left out, so its count can be short.", "Energies are from the valence-band top, and states are counted down to −12 eV, or −17 for Ba 5p. A shell may have gaps between its marks, so its centre is a mean and needn't be a level. Weight in a distant band can pull a mark far out, and the centre too.", "The shares of the highest filled and the lowest empty state are means over any states that are degenerate with them. Those within 0.3 eV can differ, since a flatter band nearby can outweigh that state.", "The rest of the states lies in shells that aren't named, such as most elements' outer s, or in no orbital, as between the atoms. Most metals' empty p shells aren't projected on, so their neighbours' counts and shares take in part of that weight.", "The empty d shell of Ba is projected on for the shares, and not for the counts.", "The d shell of Ba is wide enough to take in part of the neighbours' states, so its weight in the filled states can be too high.", "These states are calculated without spin–orbit coupling, which would split Ba 5p.", "The remaining notes are on the crystal's structure and ground state.", "r²SCAN binds monovalent Cu in oxides too weakly against divalent Cu and the metal, by about 0.1 eV for each Cu atom in our test against measurement. So it makes Cu₂O unstable against CuO and Cu, though the real one is stable.", "r²SCAN puts Cu's and Ag's filled d levels too high, so such a compound's gap is typically 0.6 to 1.1 eV too narrow, and can close."], "values": {"filled_shells": {"Ba 5p": {"electrons_per_atom": 5.9, "centre_eV": -13.35, "lower_mark_eV": -13.8, "upper_mark_eV": -12.7}, "Cu 3d": {"electrons_per_atom": 9.8, "centre_eV": -2.59, "lower_mark_eV": -3.7, "upper_mark_eV": -1.2}, "P 3p": {"electrons_per_atom": 4.7, "centre_eV": -1.97, "lower_mark_eV": -3.8, "upper_mark_eV": -0.6}, "O 2p": {"electrons_per_atom": 5.3, "centre_eV": -3.53, "lower_mark_eV": -4.5, "upper_mark_eV": -1.8}}, "shares_within_0.3_eV_of_the_valence_band_top_percent": {"P 3p": 49, "Cu 3d": 30, "Ba 5d": 11, "O 2p": 5, "the rest": 5}, "shares_within_0.3_eV_of_the_conduction_band_bottom_percent": {"Ba 5d": 83, "Cu 3d": 3, "P 3p": 3, "O 2p": 2, "the rest": 9}, "shares_of_the_highest_filled_state_percent": {"P 3p": 53, "Cu 3d": 28, "O 2p": 10, "Ba 5d": 5, "the rest": 5}, "shares_of_the_lowest_empty_state_percent": {"Ba 5d": 80, "Cu 3d": 8, "P 3p": 5, "the rest": 6}}, "structure": {"cell": {"a": 6.925, "b": 4.108, "c": 8.755, "beta": 108}, "sites": [["Ba", "2e", 0.2034, 0.25, 0.3872], ["Ba", "2e", 0.2236, 0.25, 0.9672], ["Cu", "2e", 0.5178, 0.25, 0.7474], ["P", "2e", 0.6479, 0.25, 0.2955], ["O", "2e", 0.8316, 0.25, 0.8336]], "relaxed_in": "r²SCAN", "starting_structure": "a calculated one from the Alexandria database"}, "ground_state": {"method": "r²SCAN", "program": "our DFT code", "energy_above_hull_meV_per_atom": 60, "magnetic_order": "none"}, "notes_on_the_results": {"notes": ["The highest energy at which Ba 5p holds most of the states is −12.84 eV, and the next band begins 2.90 eV above that."]}, "run_times": {"this_property": ["Our DFT code, r²SCAN single point with density of states, 2 runs (10 atoms, 140 k-points, 882-point k-mesh for the density of states): 24 to 30 s each on 16 vCPUs (AMD EPYC).", "Of these, the runs added for the analysis of the shells (methods run: r²SCAN) used 6.4 vCPU-minutes.", "Of these, the runs added for the analysis of the band edges (methods run: r²SCAN) used 8.0 vCPU-minutes.", "A calculation may also rest on runs that weren't added for it."]}}